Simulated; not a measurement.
{"formula": "RbInZrBr6", "space_group": "P-31c", "property": "Bader charges", "method": {"name": "r²SCAN+rVV10, with Bader's analysis of the density", "program": "our DFT code", "known_error": "In our tests on over 100 crystals, our DFT code's and VASP's mean charges of an element differed by 0.01 e in the median, and by about 0.3 e at most, in perchlorates, where our DFT code's match a calculation with all the electrons."}, "notes": ["A Bader charge is not an oxidation state: in a salt it's usually smaller, and in an alloy it also counts how the atoms share the space.", "Our own script averages the atoms' charges, and gives any maximum of the density on a bond between two like atoms of a non-metal or metalloid to those atoms.", "The remaining notes are on the crystal's structure and ground state.", "The gap of a halide in r²SCAN+rVV10 is typically 25 to 35% too narrow, by our tests."], "values": {"mean_charges_e": {"Rb": 0.86, "In": 0.79, "Zr": 2.27, "Br": -0.65}, "mean_basin_volumes_Å3": {"Rb": 29.3, "In": 31.6, "Zr": 12.8, "Br": 41.6}}, "structure": {"cell": {"a": 7.861, "c": 12.643}, "sites": [["Rb", "2b", 0, 0, 0], ["In", "2c", "1/3", "2/3", 0.25], ["Zr", "2d", "2/3", "1/3", 0.25], ["Br", "12i", 0.0549, 0.3974, 0.6299]], "relaxed_in": "r²SCAN+rVV10", "starting_structure": "a calculated one from the Alexandria database"}, "ground_state": {"method": "r²SCAN+rVV10", "program": "our DFT code", "energy_above_hull_meV_per_atom": 65, "magnetic_order": "none"}, "notes_on_the_results": {"notes": ["The basins leave out 5% of the cell, where the density is under 0.001 electrons per bohr³."]}, "run_times": {"this_property": ["Our DFT code, r²SCAN+rVV10 single point with Bader charges (18 atoms, 75 k-points): 8 s on 16 vCPUs (AMD EPYC)."]}}